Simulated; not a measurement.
{"formula": "PtAuIn4", "space_group": "P4/mmm", "property": "orbital make-up of the electronic states", "method": {"name": "r²SCAN, with Löwdin's projections of the states", "program": "our DFT code", "known_error": "In our tests on 61 crystals, our DFT code and VASP agreed within 0.05 eV on a centre and 1 point on a share nine times in ten, but another choice of orbitals often changes a share by 10 to 60% of itself, and typically moves a centre by 0.1 eV, or by 0.3 for an early metal's d and 0.7 for a metal's p."}, "notes": ["Our DFT code projects the states on free atoms' orbitals, made orthogonal by Löwdin's method, and our own script averages over energy, so counts and shares are approximate.", "A shell's centre is the mean energy of the middle 80% of its filled states, over all its element's atoms, and its marks are the means around their 10% and 90% points. Its count includes its share of the bonds, so a formally empty shell has one too.", "Energies are from the Fermi level, and states are counted down to −12 eV, or −17 for In 5s and In 5p. A shell may have gaps between its marks, so its centre is a mean and needn't be a level. Weight in a distant band can pull a mark far out, and the centre too.", "Densities of states are of both spins, and are converged to about 5%, except beside narrow peaks and in dips. Those at the Fermi level are averaged over about 0.1 eV, so beside a steep edge they take in its tail.", "The rest of the states lies in shells that aren't named, such as most elements' outer s, or in no orbital, as between the atoms. Most metals' empty p shells aren't projected on, so their neighbours' counts and shares take in part of that weight.", "These states are calculated without spin–orbit coupling, which would split Au 5d, In 5p and Pt 5d."], "values": {"filled_shells": {"Pt 5d": {"electrons_per_atom": 9.0, "centre_eV": -3.55, "lower_mark_eV": -5.0, "upper_mark_eV": -2.1}, "Au 5d": {"electrons_per_atom": 9.5, "centre_eV": -5.34, "lower_mark_eV": -6.3, "upper_mark_eV": -4.2}, "In 5s": {"electrons_per_atom": 1.1, "centre_eV": -5.79, "lower_mark_eV": -8.8, "upper_mark_eV": -1.4}, "In 5p": {"electrons_per_atom": 2.0, "centre_eV": -3.58, "lower_mark_eV": -7.7, "upper_mark_eV": -0.6}}, "states_at_the_fermi_level_per_eV_per_atom": 0.33, "mean_states_per_eV_per_atom_in_ranges_from_the_fermi_level": {"−1.5 to 0 eV": 0.4, "−0.3 to 0 eV": 0.36, "0 to 0.3 eV": 0.32, "0 to 1.5 eV": 0.3}, "shares_at_the_fermi_level_percent": {"In 5p": 64, "In 5s": 15, "Pt 5d": 9, "Au 5d": 4, "the rest": 8}, "states_at_the_fermi_level_per_eV_per_atom_of_its_element": {"Pt 5d": 0.19, "Au 5d": 0.071, "In 5s": 0.076, "In 5p": 0.32}}, "structure": {"cell": {"a": 4.575, "c": 6.502}, "sites": [["Pt", "1a", 0, 0, 0], ["Au", "1d", 0.5, 0.5, 0.5], ["In", "4i", 0, 0.5, 0.2421]], "relaxed_in": "r²SCAN", "starting_structure": "a calculated one from the Alexandria database"}, "ground_state": {"method": "r²SCAN", "program": "our DFT code", "energy_above_hull_meV_per_atom": 1, "magnetic_order": "none"}, "notes_on_the_results": {"notes": ["Within 1.5 eV of the Fermi level the density of states, per eV and atom and averaged over about 0.1 eV, is highest (0.47) at −1.40 eV. Within 1.5 eV of the Fermi level it is lowest (0.25) at the upper end of that range."]}, "run_times": {"this_property": ["Our DFT code, r²SCAN single point with density of states (6 atoms, 384 k-points, 1,960-point k-mesh for the density of states): 31 s on 4 vCPUs (AMD EPYC)."]}}